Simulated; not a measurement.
{"formula": "YAl3", "space_group": "P6_3/mmc", "property": "relaxed structure and ground state", "method": {"name": "LAK", "program": "VASP 6.6.1", "in_general": "The crystal is relaxed with density functional theory in VASP, a plane-wave PAW code, using LAK, a meta-GGA functional, with spin. DFT starts from a learned potential's guess (PET-MAD or PET-OMat) where that lies near the starting structure, and from the starting structure too where the guess goes far. A few collinear magnetic orders are tried wherever a moment survives, and the relaxation keeps the starting symmetry unless such an order lowers it. All this is at 0 K, for perfectly ordered crystals, without zero-point energy, spin–orbit coupling, a Hubbard U or long-range dispersion forces. VASP gives the energies, forces and stresses, and our own optimiser moves the atoms and the cell, with the stress corrected for the finite cutoff."}, "values": {"volume_Å3_per_atom": 19.86, "density_g_per_cm3": 3.55, "formation_energy_eV_per_atom": -0.452, "band_gap_eV": 0.0, "magnetic_order": "none"}, "structure": {"cell": {"a": 6.354, "c": 4.543}, "sites": [["Y", "2c", "1/3", "2/3", 0.25], ["Al", "6h", 0.8561, 0.7122, 0.25]], "relaxed_in": "LAK", "starting_structure": "a calculated one from the Materials Project", "before_relaxation": {"space_group": "P6_3/mmc", "cell": {"a": 6.266, "c": 4.595}, "sites": [["Y", "2c", "1/3", "2/3", 0.25], ["Al", "6h", 0.8548, 0.7096, 0.25]]}}, "notes_on_the_results": {"notes": ["Relaxed YAl₃: space group P6_3/mmc, 8 atoms in the primitive cell, 19.86 Å³ per atom, 3.55 g/cm³", "Neighbours: Y has 12 Al (6 at 3.08 and 6 at 3.19 Å) [distorted anticuboctahedron]. Al has 6 Al (2 at 2.74 and 4 at 2.77 Å) and 4 Y (2 at 3.08 and 2 at 3.19 Å).", "Formation energy: −0.452 eV per atom, from hcp Y (space group P6_3/mmc, ferromagnetic in LAK, unlike the real metal) and fcc Al (space group Fm-3m).", "Magnetism: no moments survive from a start with parallel spins.", "Band gap (LAK): none, so it is a metal. Its electrons could fill whole bands, but these overlap the next by at least 1.46 eV. The density of states at the Fermi level, averaged over about 0.1 eV, is 0.29 per eV per atom."]}, "run_times": {"this_calculation": ["VASP, LAK single point, 2 runs (8 atoms): 59 s (36 k-points, spin-polarised, light settings) and 76 s (441 k-points) on 4 vCPUs (Intel Xeon).", "The learned potential PET-OMat, finite-difference Hessian to precondition DFT's relaxation, 2 runs (8 atoms): 13 s each on 4 vCPUs.", "VASP, LAK relaxation (8 atoms, 175 k-points, 4 steps): 3.4 min on 4 vCPUs (Intel Xeon).", "VASP, LAK relaxation (8 atoms, 441 k-points, 5 steps): 5.1 min on 16 vCPUs (Intel Xeon).", "VASP, LAK single point with band energies (8 atoms, 324 k-points, bands at 96 k-points): 4.8 min on 4 vCPUs (Intel Xeon).", "Together these used 2.1 vCPU-hours."]}}